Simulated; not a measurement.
{"formula": "Mg2GeSiN4", "space_group": "Pmn2_1", "property": "point defect", "of": {"defect": "Li on Mg's site"}, "method": {"name": "r²SCAN supercell at one k-point, searched from several starting structures in PBEsol, corrected for its size, and set against HSE06's band edges", "program": "VASP 6.6.1, with our DFT code for the band edges and the permittivity, and pydefect 0.10.1 for the correction", "known_error": "Twenty-four acceptors' levels were 0.26 eV from measured ones on average, and mostly too deep, and localised holes were up to 0.8 eV too deep; formation energies were 0.5 eV off for Schottky and Frenkel pairs, nearly all in halides, and a like calculation of neutral oxygen vacancies was 0.8 eV off."}, "notes": ["Charges from +1 to −1 were calculated, in a supercell of 64 atoms whose images lie 9.8 Å apart. There, at one mean-value k-point, away from Γ, VASP relaxed nine defect structures with PBEsol, and then, with r²SCAN, the best at each charge that the defect held. A relaxation stops, often at its first step in the second functional, once it is predicted to gain under 4 meV more in the first or 8 meV in the second, and that gain is counted. One that runs out of steps may have up to 50 meV left. The size correction (after Kumagai and Oba) uses a static permittivity of 7.2 to 9.1 by axis.", "The remaining notes are on the crystal's structure and ground state.", "The gap in r²SCAN is typically 20 to 30% too narrow, by our tests."], "caution": "Some of these results are doubtful; see the notes after them.", "values": {"host_band_gap_eV": 3.97, "stable_charges": [0, -1], "further_charges_may_be_stable": true, "transition_levels": [{"charges": "0/-1", "above_valence_band_eV": 1.13, "below_conduction_band_eV": 2.84, "kind": "hole localised at the defect"}], "formation_energy_with_fermi_level_at_valence_band_top_eV": {"+1": 2.37, "0": 2.08, "-1": 3.21}, "formation_energy_with_fermi_level_in_mid_gap_eV": 1.23, "growth_for_these_energies": {"favours_the_defect": "most", "chemical_potentials_from_elements_at_0_K_eV": {"Li": -0.58, "Mg": -0.85}, "in_equilibrium_with": ["the phases into which the crystal would decompose, in its place", "N₂ gas at 1000 K and 1 bar", "solid MgGeN₂ from the Materials Project", "solid LiGe from the Materials Project"]}, "unpaired_electrons": {"0": 1, "-1": 0}, "capture_of_a_carrier": {"charge_before": 0, "captures": "electron", "zero_phonon_line_eV": 2.84, "relaxation_energy_eV": 0.59, "mean_phonon_energy_meV": 75, "huang_rhys_factor": 7.9, "classical_barrier_to_nonradiative_capture_eV": 2.15, "emission_peak_if_radiative_eV": 2.25, "emission_width_at_300_K_eV": 0.52}}, "structure": {"cell": {"a": 6.137, "b": 5.701, "c": 5.083}, "sites": [["Mg", "4b", 0.2497, 0.1688, 0], ["Ge", "2a", 0, 0.3494, 0.4904], ["Si", "2a", 0, 0.657, 0.99], ["N", "2a", 0, 0.377, 0.1261], ["N", "2a", 0, 0.6393, 0.6487], ["N", "4b", 0.2395, 0.8121, 0.0858]], "relaxed_in": "r²SCAN", "starting_structure": "a calculated one from the Alexandria database"}, "ground_state": {"method": "r²SCAN", "program": "our DFT code", "energy_above_hull_meV_per_atom": 55, "magnetic_order": "none"}, "notes_on_the_results": {"notes": ["Aligned by the mean electrostatic potential, HSE06's valence-band top lies 0.70 eV below r²SCAN's, and its conduction-band bottom 0.18 eV above r²SCAN's, whose gap is 3.09 eV with the supercell's settings. Unless it is said below, a deep level stays put while those edges move, so its depth changes by that edge's shift.", "At the level (0/−1) the hole is localised on a pair of N that were 3.03 Å apart. Its energy is taken from the orbital that it empties, in the distorted cell with that orbital filled, since r²SCAN would spread it out, and moves with the valence-band top from r²SCAN to HSE06. It isn't known whether the defect can turn positive, since no starting structure put a second hole into the first one's distortion.", "At a charge of −1, it has 4 N at 2.00 to 2.12 Å, where Mg had 4 N at 2.03 to 2.11 Å. At a charge of 0 the defect has the localised hole. It is shared by two N, which close from 3.03 to 2.91 Å and hold 42% and 28% of its orbital.", "At a charge of +1 it or the atoms near it can rearrange, but the best such structure that was found misses being stable by 0.29 eV where it comes nearest: it has 4 N at 1.97 to 2.00 Å, where Mg had 4 N at 2.03 to 2.11 Å, and lies 0.3 Å off the site, and 2 N atoms have moved 0.7 to 0.8 Å off their sites, and two N have formed a bond of 1.62 Å.", "These energies put the crystal 55 meV per atom above its competing phases of other formulas, so it is taken as level with them, which narrows the chemical potentials' range or fixes them.", "At a charge of 0 the defect can capture an electron from the conduction-band bottom, which frees 2.84 eV. The atoms then move, by 1.0 amu^½ Å in mass-weighted distance, and give 0.59 eV to phonons, so the emission peaks at 2.25 eV. Of that relaxation, 0.22 eV is the correction for the cell's size, mostly for the ions' polarisation beyond it. The motion and its forces are only those within the cell. By the forces that set off that motion, the phonons' mean energy is 75 meV, and so the Huang–Rhys factor is 7.9. That makes the band 0.49 eV wide at half its height in the cold, and 0.52 eV at 300 K. The two states' parabolas cross 2.1 eV up, which is the classical barrier to capture without light. Any error in HSE06's gap passes into these energies. Stiff modes rule the phonons' mean energy, so the Huang–Rhys factor is a lower bound. In our tests in GaN, this method's emission peaks were 0.15 to 0.9 eV too low.", "By this method a hole also traps itself in the perfect crystal, by perhaps 0.25 eV, so no more than the rest of its depth binds it to the defect.", "N₂ is taken as no richer than at 1000 K and 1 bar, and all else is at 0 K. With the Fermi level less than 0.76 eV below the conduction-band bottom its energy is below zero, so it would form until it had pushed the Fermi level back. No growth is in equilibrium with so unstable a crystal. Its own atoms' chemical potentials are on average 0.05 eV higher than those that are used, and one element's may be many times that, which would shift the formation energies, but not the levels.", "Only the nearest neighbours are listed, so longer bonds may be left out. HSE06 often makes so wide a gap too narrow, by a few tenths of an eV or, in the widest, by over 2 eV, so levels may lie further from one edge or both than is given, and one just inside the true gap may be missed. The edges' error also passes into the formation energies of charged states, and of those with a shallow or localised carrier."]}, "run_times": {"this_property": ["Our DFT code, r²SCAN single point (16 atoms, 54 k-points): 10 s on 4 vCPUs (Intel Xeon 6975P-C).", "Our DFT code, HSE06 single point (16 atoms, 36 k-points): 36 s on 16 vCPUs (Intel Xeon).", "Our DFT code, r²SCAN single point with band energies (16 atoms, 108 k-points, bands at 4 k-points): 10 s on 4 vCPUs (AMD EPYC 9R45).", "Our DFT code, r²SCAN DFPT Γ-point phonons, permittivity and Born charges with their ground state (16 atoms, 54 k-points, further k-points of its own for the field's response): 78 s on 4 vCPUs (AMD EPYC 9R45).", "pydefect, finite-size charge corrections, 13 runs: 2 to 3 s each on 4 vCPUs, summing to 33 s.", "Its runs, timed or not, include those on the perfect crystal, and any on an element, but not those behind its hull of competing phases."]}}